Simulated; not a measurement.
{"formula": "Na2MnZr2S6", "space_group": "C2/m", "property": "magnetic ground state among collinear orders", "method": {"name": "r²SCAN", "program": "dft", "known_error": "On insulators without a U in our tests, it told rightly whether a magnet has a net moment or is an antiferromagnet in 124 of 135, missed measured ordered moments by 0.4 μB on average, and gave an order to 9 of 22 that really have none. Its competing phases and elements may have used any of our builds. Put on one zero, their energies agreed within 0.13 meV per atom in nine of ten, but about one magnetic run in fifty ended in another state."}, "notes": ["The moments are spins alone, and a site's is that within a sphere whose radius is about 0.4 of its atom's shortest bond."], "caution": "Some of these results are doubtful; see the notes after them.", "values": {"magnetic_order": "antiferromagnetic", "kind_of_order_is_decided_in_this_method": true, "net_moment_μB_per_formula_unit": 0.0, "site_moments_μB": {"Mn": [4.35, -4.35]}, "list_of_orders": [{"order": "the ground state's order (spins opposed in all of the Mn–Mn pairs at 6.42 Å, half at 6.46 Å and all at 7.01 Å)", "energy_meV_per_magnetic_atom": -2.8}, {"order": "spins opposed in none of the Mn–Mn pairs at 6.42 Å, all at 6.46 Å and none at 7.01 Å", "energy_meV_per_magnetic_atom": -2.6}, {"order": "spins opposed in all of the Mn–Mn pairs at 6.42 Å, half at 6.46 Å and none at 7.01 Å", "energy_meV_per_magnetic_atom": -2.1}, {"order": "spins opposed in none of the Mn–Mn pairs at 6.42 Å, all at 6.46 Å and all at 7.01 Å", "energy_meV_per_magnetic_atom": -1.0}, {"order": "parallel spins", "energy_meV_per_magnetic_atom": 0}]}, "structure": {"cell": {"a": 6.418, "b": 11.214, "c": 7.015, "beta": 107.5}, "sites": [["Na", "4g", 0, 0.1642, 0], ["Mn", "2c", 0, 0, 0.5], ["Zr", "4h", 0, 0.3337, 0.5], ["S", "4i", 0.2647, 0, 0.2865], ["S", "8j", 0.2398, 0.1705, 0.7157]], "relaxed_in": "r²SCAN", "starting_structure": "a calculated one from the Alexandria database"}, "ground_state": {"method": "r²SCAN", "program": "dft", "energy_above_hull_meV_per_atom": 1}, "notes_on_the_results": {"notes": ["By their coarse meshes of k-points, the list's energies can be several meV off.", "Spins are opposed in all of the Mn–Mn pairs at 6.42 Å and in half at 6.46 Å. The spins form alternating (1 1 −1) layers, 4.9 Å apart. With its spins parallel, the net moment is 5.00 μB per formula unit, which counts the spin outside the spheres too.", "This is the lowest state found from six collinear starts. The list's distances and energies, per Mn, are from rougher runs with fewer k-points, on the structure relaxed from parallel spins. With the full k-points, and relaxed only where that promised a gain, this state lies 0.8 meV per Mn below parallel spins. Relaxing this order promised next to no gain, so its structure is the one to which the parallel start relaxed. The list leaves out further states, from −0.1 up.", "Without a U, the gap in r²SCAN of a compound with moments on an open d shell can be several times too narrow."]}}